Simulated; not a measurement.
{"formula": "Ag6CuF12", "space_group": "R-3", "property": "relaxed structure and formation energy", "method": {"name": "r²SCAN", "program": "dft", "known_error": "On oxides and halides in our tests, it missed measured formation enthalpies by 0.07 eV per atom and volumes by 1% on average. Its competing phases and elements may have used any of our builds. Put on one zero, their energies agreed within 0.13 meV per atom in nine of ten, but about one magnetic run in fifty ended in another state."}, "notes": ["A learned potential took the relaxation's first steps, and DFT finished it. No distortion of lower symmetry was looked for, except any that an order of spins or orbitals brings, so the crystal may be unstable against one.", "The hull is built from a list of measured and predicted phases of these elements, in the same method. Most of those were relaxed by a learned potential and then loosely by DFT, which in a few left the potential's cell as it was.", "In our tests the cohesive energies of 22 transition metals missed by 0.4 eV per atom on average, and a compound carries its elements' errors in proportion.", "A label such as F1 counts that element's sites, in the structure's order.", "The formation energy is relative to fcc Ag, fcc Cu and F₂ molecules.", "Our list of phases has no other structure of this formula, so none was compared.", "Without a U, r²SCAN can turn an insulating oxide or halide with moments into a metal.", "r²SCAN can give a metal moments that are too large, or that the real one lacks, and can choose the wrong order."], "caution": "Some of these results are doubtful; see the notes after them.", "values": {"formation_energy_eV_per_atom": -1.38, "energy_above_hull_meV_per_atom": 9, "cohesive_energy_eV_per_atom": 3.05, "band_gap_eV": 0.0, "states_at_fermi_level_per_eV_per_atom": 0.35, "unenhanced_sommerfeld_coefficient_mJ_per_K2_per_mol_of_atoms": 0.83, "density_g_per_cm3": 5.79, "volume_Å3_per_atom": 14.18, "magnetic_order": "ferrimagnetic", "kind_of_order_is_decided_in_this_method": false, "net_moment_μB_per_formula_unit": 1.0, "dimensions_of_bonding": 3, "is_polar": false, "nearest_neighbours_Å": {"Cu–F": 1.91, "Ag–F": 2.16}, "neighbours": {"Ag": "7 F (4 at 2.16 to 2.31 and 3 at 2.63 to 2.69 Å)", "Cu": "6 F at 1.91 Å [CuF₆ octahedron]", "F1": "4 Ag (3 at 2.16 to 2.31 and 1 at 2.63 Å)", "F2": "1 Cu at 1.91 Å and 3 Ag (1 at 2.22, 1 at 2.65 and 1 at 2.69 Å)"}, "shortest_distances_of_other_pairs_Å": {"Ag–Ag": 3.66, "Ag–Cu": 3.69}, "lowest_mixture_of_other_formulas": [{"formula": "Ag3CuF6", "space_group": "P2_1/c", "share_of_atoms": 0.526, "formation_energy_eV_per_atom": -1.444, "structure_is_from": "OQMD"}, {"formula": "AgF2", "space_group": "Pbca", "share_of_atoms": 0.474, "formation_energy_eV_per_atom": -1.328, "structure_is_from": "the Materials Project"}], "energy_above_that_mixture_meV_per_atom": 9}, "structure": {"cell": {"a": 10.085, "c": 9.178}, "sites": [["Ag", "18f", 0.051, 0.2531, 0.6572], ["Cu", "3a", 0, 0, 0], ["F", "18f", 0.0188, 0.2382, 0.4072], ["F", "18f", 0.0467, 0.1759, 0.8844]], "relaxed_in": "r²SCAN", "before_relaxation": {"source": "a calculated one from the Alexandria database", "space_group": "R-3", "cell": {"a": 10.398, "c": 9.204}, "sites": [["Ag", "18f", 0.053, 0.2525, 0.6579], ["Cu", "3a", 0, 0, 0], ["F", "18f", 0.0172, 0.242, 0.4109], ["F", "18f", 0.0496, 0.1745, 0.8808]]}}, "notes_on_the_results": {"notes": ["The states at the Fermi level are averaged over about 0.1 eV. Its bands overlap so little that this average may be what gives it most of them, so they and the Sommerfeld coefficient are only rough.", "Through its 7 F, Ag shares edges with 8 Ag and 1 Cu, and corners with 2 Ag and 1 Cu. Through its 6 F, Cu shares edges with 6 Ag, and corners with 6 Ag.", "The relaxed crystal is itself among the listed phases, one from Alexandria.", "The magnetic order is undecided, since the lowest states are too close to rank with confidence.", "The Cu ions lie on a symmetry axis and, by a rough count from the net moment, may have their d level partly filled. Uniform strains that split it led to no clearly lower state, but no run started from a Jahn–Teller distortion that alternates from ion to ion. So r²SCAN could have missed a gap that needs such a distortion, or an order of the orbitals or charges.", "Any gap is under 0.05 eV, as the valence and conduction bands touch or nearly do."]}, "run_times": {"relaxation_and_ground_state": ["The learned potential PET-MAD, first guess at the structure, which DFT may not use (19 atoms): 10 s on 4 vCPUs (Intel Xeon).", "r²SCAN single point, 2 runs (19 atoms): 13 s (5×5×5 k-mesh, light settings) and 24 s (54 k-points, spin-polarised) on 4 vCPUs (AMD EPYC).", "r²SCAN single point, 31 runs (spin-polarised): from 8 s (19 atoms, 100 k-points, light settings) to 1.8 min (76 atoms, 32 k-points, light settings) on 16 vCPUs (AMD EPYC), summing to 14 min.", "r²SCAN relaxation, 3 runs (spin-polarised): from 25 s (19 atoms, 160 k-points, 5 steps) to 43 s (38 atoms, 80 k-points, 6 steps) on 16 vCPUs (AMD EPYC), summing to 96 s.", "r²SCAN single point with band energies, 2 runs (19 atoms, 350 k-points, spin-polarised): 30 s (bands at 29 k-points) and 51 s (bands at 172 k-points) on 16 vCPUs (AMD EPYC).", "Together these used 4.5 vCPU-hours."]}}